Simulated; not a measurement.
{"formula": "CaH4C4O6", "space_group": "C222_1", "property": "infrared spectrum", "method": {"name": "r²SCAN, from the harmonic vibrations at Γ and the Born charges", "program": "dft", "known_error": "In our tests of r²SCAN on 200 measured infrared and Raman lines of 41 crystals, half of the frequencies were within 1.6% and nine in ten within 7%, soft ones worst, but no intensity was compared with a measurement."}, "notes": ["By symmetry, the optical modes are 22A, seen in Raman spectra alone; and 22B1 + 21B2 + 22B3, seen in both Raman and infrared spectra.", "Only a few kinds of bond are examined in naming a mode's motion, so it may also stretch others.", "The lines are at their harmonic, transverse frequencies. Stability away from Γ wasn't calculated. Intensities are areas, averaged over directions and for a mole of the formula as it's written. A relative one has the largest as 100, and is null where symmetry forbids the line. Brackets give the direction of the field that is absorbed. Only the main shares of the kinetic energy are given.", "Harmonic stretches of bonds to H lie several per cent above the real ones.", "The remaining notes are on the crystal's structure and ground state.", "The gap in r²SCAN is typically 20 to 30% too narrow, by our tests."], "values": {"infrared_active_lines": 65, "strongest_line_cm-1": 3254, "its_intensity_km_per_mol": 3238, "total_intensity_km_per_mol": 10065, "highest_polar_longitudinal_frequency_cm-1": 3321, "lines": [{"frequency_cm-1": 58, "symmetry": "B1 (∥ c)", "relative_intensity": 0, "raman_active": true, "kinetic_energy": "O 55%, C 26%, Ca 17%", "motion": "shifts C₄H₄O₆ groups"}, {"frequency_cm-1": 109, "symmetry": "A", "relative_intensity": null, "raman_active": true, "kinetic_energy": "O 53%, Ca 24%, C 21%", "motion": "shifts C₄H₄O₆ groups"}, {"frequency_cm-1": 111, "symmetry": "B2 (∥ b)", "relative_intensity": 0, "raman_active": true, "kinetic_energy": "O 82%", "motion": "turns C₄H₄O₆ groups"}, {"frequency_cm-1": 123, "symmetry": "B1 (∥ c)", "relative_intensity": 0, "raman_active": true, "kinetic_energy": "O 74%", "motion": "turns C₄H₄O₆ groups"}, {"frequency_cm-1": 129, "symmetry": "B3 (∥ a)", "relative_intensity": 0, "raman_active": true, "kinetic_energy": "O 88%", "motion": "bends C₄H₄O₆ groups"}, {"frequency_cm-1": 131, "symmetry": "B2 (∥ b)", "relative_intensity": 0, "raman_active": true, "kinetic_energy": "O 86%", "motion": "bends C₄H₄O₆ groups"}, {"frequency_cm-1": 140, "symmetry": "A", "relative_intensity": null, "raman_active": true, "kinetic_energy": "O 70%, Ca 18%", "motion": "bends C₄H₄O₆ groups"}, {"frequency_cm-1": 151, "symmetry": "B3 (∥ a)", "relative_intensity": 0, "raman_active": true, "kinetic_energy": "O 52%, C 36%", "motion": "shifts C₄H₄O₆ groups"}, {"frequency_cm-1": 157, "symmetry": "A", "relative_intensity": null, "raman_active": true, "kinetic_energy": "O 74%", "motion": "bends C₄H₄O₆ groups"}, {"frequency_cm-1": 171, "symmetry": "B1 (∥ c)", "relative_intensity": 2, "raman_active": true, "kinetic_energy": "O 50%, Ca 45%"}, {"frequency_cm-1": 173, "symmetry": "B2 (∥ b)", "relative_intensity": 0, "raman_active": true, "kinetic_energy": "O 53%, Ca 33%"}, {"frequency_cm-1": 176, "symmetry": "B3 (∥ a)", "relative_intensity": 0, "raman_active": true, "kinetic_energy": "O 81%", "motion": "turns C₄H₄O₆ groups"}, {"frequency_cm-1": 188, "symmetry": "A", "relative_intensity": null, "raman_active": true, "kinetic_energy": "O 80%", "motion": "turns C₄H₄O₆ groups"}, {"frequency_cm-1": 189, "symmetry": "B1 (∥ c)", "relative_intensity": 3, "raman_active": true, "kinetic_energy": "O 58%, Ca 31%"}, {"frequency_cm-1": 213, "symmetry": "B3 (∥ a)", "relative_intensity": 0, "raman_active": true, "kinetic_energy": "Ca 67%, O 27%"}, {"frequency_cm-1": 224, "symmetry": "A", "relative_intensity": null, "raman_active": true, "kinetic_energy": "O 48%, Ca 46%"}, {"frequency_cm-1": 231, "symmetry": "B2 (∥ b)", "relative_intensity": 5, "raman_active": true, "kinetic_energy": "O 57%, Ca 35%"}, {"frequency_cm-1": 239, "symmetry": "B3 (∥ a)", "relative_intensity": 5, "raman_active": true, "kinetic_energy": "O 56%, Ca 37%"}, {"frequency_cm-1": 244, "symmetry": "B1 (∥ c)", "relative_intensity": 0, "raman_active": true, "kinetic_energy": "O 67%, Ca 24%"}, {"frequency_cm-1": 283, "symmetry": "B1 (∥ c)", "relative_intensity": 0, "raman_active": true, "kinetic_energy": "O 74%, C 20%", "motion": "bends C₄H₄O₆ groups"}, {"frequency_cm-1": 292, "symmetry": "A", "relative_intensity": null, "raman_active": true, "kinetic_energy": "O 92%", "motion": "bends C₄H₄O₆ groups"}, {"frequency_cm-1": 299, "symmetry": "B3 (∥ a)", "relative_intensity": 0, "raman_active": true, "kinetic_energy": "O 68%, C 22%", "motion": "bends C₄H₄O₆ groups"}, {"frequency_cm-1": 310, "symmetry": "B3 (∥ a)", "relative_intensity": 3, "raman_active": true, "kinetic_energy": "O 44%, Ca 39%, C 16%"}, {"frequency_cm-1": 311, "symmetry": "B1 (∥ c)", "relative_intensity": 0, "raman_active": true, "kinetic_energy": "O 46%, Ca 39%"}, {"frequency_cm-1": 316, "symmetry": "B2 (∥ b)", "relative_intensity": 0, "raman_active": true, "kinetic_energy": "O 85%", "motion": "bends C₄H₄O₆ groups"}, {"frequency_cm-1": 343, "symmetry": "B1 (∥ c)", "relative_intensity": 4, "raman_active": true, "kinetic_energy": "C 45%, O 44%", "motion": "bends C₄H₄O₆ groups"}, {"frequency_cm-1": 362, "symmetry": "B3 (∥ a)", "relative_intensity": 0, "raman_active": true, "kinetic_energy": "O 49%, C 38%", "motion": "bends C₄H₄O₆ groups"}, {"frequency_cm-1": 395, "symmetry": "B2 (∥ b)", "relative_intensity": 0, "raman_active": true, "kinetic_energy": "O 80%, C 16%", "motion": "bends C₄H₄O₆ groups"}, {"frequency_cm-1": 400, "symmetry": "A", "relative_intensity": null, "raman_active": true, "kinetic_energy": "O 80%", "motion": "bends C₄H₄O₆ groups"}, {"frequency_cm-1": 425, "symmetry": "B2 (∥ b)", "relative_intensity": 0, "raman_active": true, "kinetic_energy": "O 86%", "motion": "bends C₄H₄O₆ groups"}, {"frequency_cm-1": 427, "symmetry": "B1 (∥ c)", "relative_intensity": 0, "raman_active": true, "kinetic_energy": "O 83%", "motion": "bends C₄H₄O₆ groups"}, {"frequency_cm-1": 429, "symmetry": "B3 (∥ a)", "relative_intensity": 0, "raman_active": true, "kinetic_energy": "O 82%", "motion": "bends C₄H₄O₆ groups"}, {"frequency_cm-1": 430, "symmetry": "A", "relative_intensity": null, "raman_active": true, "kinetic_energy": "O 85%", "motion": "bends C₄H₄O₆ groups"}, {"frequency_cm-1": 536, "symmetry": "B2 (∥ b)", "relative_intensity": 5, "raman_active": true, "kinetic_energy": "O 76%, C 16%", "motion": "bends C₄H₄O₆ groups"}, {"frequency_cm-1": 541, "symmetry": "A", "relative_intensity": null, "raman_active": true, "kinetic_energy": "O 76%, C 16%", "motion": "bends C₄H₄O₆ groups"}, {"frequency_cm-1": 561, "symmetry": "B1 (∥ c)", "relative_intensity": 2, "raman_active": true, "kinetic_energy": "O 69%, C 23%", "motion": "bends C₄H₄O₆ groups"}, {"frequency_cm-1": 571, "symmetry": "B3 (∥ a)", "relative_intensity": 0, "raman_active": true, "kinetic_energy": "O 69%, C 24%", "motion": "bends C₄H₄O₆ groups"}, {"frequency_cm-1": 653, "symmetry": "A", "relative_intensity": null, "raman_active": true, "kinetic_energy": "C 54%, H 31%, O 16%", "motion": "bends C₄H₄O₆ groups"}, {"frequency_cm-1": 655, "symmetry": "B2 (∥ b)", "relative_intensity": 2, "raman_active": true, "kinetic_energy": "C 46%, H 39%", "motion": "bends C₄H₄O₆ groups"}, {"frequency_cm-1": 692, "symmetry": "B1 (∥ c)", "relative_intensity": 8, "raman_active": true, "kinetic_energy": "H 83%", "motion": "bends C₄H₄O₆ groups"}, {"frequency_cm-1": 700, "symmetry": "B2 (∥ b)", "relative_intensity": 0, "raman_active": true, "kinetic_energy": "H 54%, C 26%, O 20%", "motion": "bends C₄H₄O₆ groups"}, {"frequency_cm-1": 711, "symmetry": "A", "relative_intensity": null, "raman_active": true, "kinetic_energy": "H 60%, C 22%, O 18%", "motion": "bends C₄H₄O₆ groups"}, {"frequency_cm-1": 729, "symmetry": "B3 (∥ a)", "relative_intensity": 0, "raman_active": true, "kinetic_energy": "H 70%, O 19%", "motion": "bends C₄H₄O₆ groups"}, {"frequency_cm-1": 756, "symmetry": "B1 (∥ c)", "relative_intensity": 0, "raman_active": true, "kinetic_energy": "C 47%, O 37%, H 16%", "motion": "bends C₄H₄O₆ groups"}, {"frequency_cm-1": 764, "symmetry": "B3 (∥ a)", "relative_intensity": 0, "raman_active": true, "kinetic_energy": "C 44%, O 29%, H 27%", "motion": "bends C₄H₄O₆ groups"}, {"frequency_cm-1": 768, "symmetry": "A", "relative_intensity": null, "raman_active": true, "kinetic_energy": "O 50%, C 42%", "motion": "bends C₄H₄O₆ groups"}, {"frequency_cm-1": 770, "symmetry": "B2 (∥ b)", "relative_intensity": 4, "raman_active": true, "kinetic_energy": "O 50%, C 41%", "motion": "bends C₄H₄O₆ groups"}, {"frequency_cm-1": 814, "symmetry": "B1 (∥ c)", "relative_intensity": 3, "raman_active": true, "kinetic_energy": "C 54%, O 33%", "motion": "bends C₄H₄O₆ groups"}, {"frequency_cm-1": 815, "symmetry": "B3 (∥ a)", "relative_intensity": 2, "raman_active": true, "kinetic_energy": "C 53%, O 33%", "motion": "bends C₄H₄O₆ groups"}, {"frequency_cm-1": 955, "symmetry": "B1 (∥ c)", "relative_intensity": 0, "raman_active": true, "kinetic_energy": "C 52%, O 29%, H 19%", "motion": "stretches C–C"}, {"frequency_cm-1": 956, "symmetry": "B2 (∥ b)", "relative_intensity": 0, "raman_active": true, "kinetic_energy": "C 59%, O 35%", "motion": "stretches C–C"}, {"frequency_cm-1": 960, "symmetry": "B3 (∥ a)", "relative_intensity": 0, "raman_active": true, "kinetic_energy": "C 51%, O 30%, H 19%", "motion": "stretches C–C"}, {"frequency_cm-1": 962, "symmetry": "A", "relative_intensity": null, "raman_active": true, "kinetic_energy": "C 59%, O 35%", "motion": "stretches C–C"}, {"frequency_cm-1": 1034, "symmetry": "B2 (∥ b)", "relative_intensity": 0, "raman_active": true, "kinetic_energy": "C 83%", "motion": "stretches C–C"}, {"frequency_cm-1": 1036, "symmetry": "A", "relative_intensity": null, "raman_active": true, "kinetic_energy": "C 84%", "motion": "stretches C–C"}, {"frequency_cm-1": 1090, "symmetry": "B1 (∥ c)", "relative_intensity": 0, "raman_active": true, "kinetic_energy": "C 59%, O 32%", "motion": "stretches C–O"}, {"frequency_cm-1": 1097, "symmetry": "B3 (∥ a)", "relative_intensity": 7, "raman_active": true, "kinetic_energy": "C 59%, O 31%", "motion": "stretches C–O"}, {"frequency_cm-1": 1098, "symmetry": "B2 (∥ b)", "relative_intensity": 6, "raman_active": true, "kinetic_energy": "C 51%, O 38%", "motion": "stretches C–O"}, {"frequency_cm-1": 1102, "symmetry": "A", "relative_intensity": null, "raman_active": true, "kinetic_energy": "C 53%, O 37%", "motion": "stretches C–O"}, {"frequency_cm-1": 1233, "symmetry": "B1 (∥ c)", "relative_intensity": 2, "raman_active": true, "kinetic_energy": "H 80%", "motion": "bends C₄H₄O₆ groups"}, {"frequency_cm-1": 1241, "symmetry": "B3 (∥ a)", "relative_intensity": 21, "raman_active": true, "kinetic_energy": "H 78%", "motion": "bends C₄H₄O₆ groups"}, {"frequency_cm-1": 1254, "symmetry": "B2 (∥ b)", "relative_intensity": 3, "raman_active": true, "kinetic_energy": "H 87%", "motion": "bends C₄H₄O₆ groups"}, {"frequency_cm-1": 1261, "symmetry": "A", "relative_intensity": null, "raman_active": true, "kinetic_energy": "H 88%", "motion": "bends C₄H₄O₆ groups"}, {"frequency_cm-1": 1273, "symmetry": "B1 (∥ c)", "relative_intensity": 0, "raman_active": true, "kinetic_energy": "H 77%, C 15%", "motion": "bends C₄H₄O₆ groups"}, {"frequency_cm-1": 1280, "symmetry": "B3 (∥ a)", "relative_intensity": 6, "raman_active": true, "kinetic_energy": "H 81%", "motion": "bends C₄H₄O₆ groups"}, {"frequency_cm-1": 1310, "symmetry": "B2 (∥ b)", "relative_intensity": 20, "raman_active": true, "kinetic_energy": "H 76%, C 19%", "motion": "bends C₄H₄O₆ groups"}, {"frequency_cm-1": 1325, "symmetry": "A", "relative_intensity": null, "raman_active": true, "kinetic_energy": "H 72%, C 19%", "motion": "bends C₄H₄O₆ groups"}, {"frequency_cm-1": 1345, "symmetry": "B1 (∥ c)", "relative_intensity": 0, "raman_active": true, "kinetic_energy": "H 44%, C 31%, O 26%"}, {"frequency_cm-1": 1347, "symmetry": "B3 (∥ a)", "relative_intensity": 5, "raman_active": true, "kinetic_energy": "H 41%, C 33%, O 26%"}, {"frequency_cm-1": 1400, "symmetry": "A", "relative_intensity": null, "raman_active": true, "kinetic_energy": "H 82%", "motion": "bends C₄H₄O₆ groups"}, {"frequency_cm-1": 1414, "symmetry": "B2 (∥ b)", "relative_intensity": 0, "raman_active": true, "kinetic_energy": "H 72%, C 16%", "motion": "bends C₄H₄O₆ groups"}, {"frequency_cm-1": 1441, "symmetry": "B2 (∥ b)", "relative_intensity": 13, "raman_active": true, "kinetic_energy": "C 54%, O 27%, H 18%", "motion": "stretches C–O symmetrically"}, {"frequency_cm-1": 1446, "symmetry": "A", "relative_intensity": null, "raman_active": true, "kinetic_energy": "C 55%, O 29%, H 16%", "motion": "stretches C–O symmetrically"}, {"frequency_cm-1": 1457, "symmetry": "B1 (∥ c)", "relative_intensity": 3, "raman_active": true, "kinetic_energy": "C 52%, H 31%, O 17%"}, {"frequency_cm-1": 1462, "symmetry": "B3 (∥ a)", "relative_intensity": 0, "raman_active": true, "kinetic_energy": "C 51%, H 33%, O 16%"}, {"frequency_cm-1": 1595, "symmetry": "A", "relative_intensity": null, "raman_active": true, "kinetic_energy": "C 72%, O 27%", "motion": "stretches C–O antisymmetrically"}, {"frequency_cm-1": 1598, "symmetry": "B3 (∥ a)", "relative_intensity": 42, "raman_active": true, "kinetic_energy": "C 70%, O 26%", "motion": "stretches C–O antisymmetrically"}, {"frequency_cm-1": 1598, "symmetry": "B1 (∥ c)", "relative_intensity": 11, "raman_active": true, "kinetic_energy": "C 70%, O 24%", "motion": "stretches C–O antisymmetrically"}, {"frequency_cm-1": 1622, "symmetry": "B2 (∥ b)", "relative_intensity": 6, "raman_active": true, "kinetic_energy": "C 71%, O 27%", "motion": "stretches C–O antisymmetrically"}, {"frequency_cm-1": 3020, "symmetry": "A", "relative_intensity": null, "raman_active": true, "kinetic_energy": "H 93%", "motion": "stretches C–H"}, {"frequency_cm-1": 3022, "symmetry": "B2 (∥ b)", "relative_intensity": 0, "raman_active": true, "kinetic_energy": "H 93%", "motion": "stretches C–H"}, {"frequency_cm-1": 3032, "symmetry": "B3 (∥ a)", "relative_intensity": 0, "raman_active": true, "kinetic_energy": "H 92%", "motion": "stretches C–H"}, {"frequency_cm-1": 3034, "symmetry": "B1 (∥ c)", "relative_intensity": 0, "raman_active": true, "kinetic_energy": "H 92%", "motion": "stretches C–H"}, {"frequency_cm-1": 3252, "symmetry": "B1 (∥ c)", "relative_intensity": 7, "raman_active": true, "kinetic_energy": "H 93%", "motion": "stretches O–H"}, {"frequency_cm-1": 3253, "symmetry": "A", "relative_intensity": null, "raman_active": true, "kinetic_energy": "H 93%", "motion": "stretches O–H"}, {"frequency_cm-1": 3254, "symmetry": "B2 (∥ b)", "relative_intensity": 100, "raman_active": true, "kinetic_energy": "H 93%", "motion": "stretches O–H"}, {"frequency_cm-1": 3258, "symmetry": "B3 (∥ a)", "relative_intensity": 3, "raman_active": true, "kinetic_energy": "H 93%", "motion": "stretches O–H"}]}, "structure": {"cell": {"a": 7.64, "b": 9.894, "c": 7.206}, "sites": [["Ca", "4b", 0, 0.0883, 0.25], ["H", "8c", -0.0043, 0.3828, 0.5421], ["H", "8c", 0.1597, 0.4502, 0.2614], ["C", "8c", 0.0681, 0.3623, 0.6702], ["C", "8c", 0.1571, 0.2253, 0.6462], ["O", "8c", 0.0679, 0.1323, 0.5738], ["O", "8c", 0.1873, 0.2856, 0.2021], ["O", "8c", 0.2002, 0.4588, 0.7019]], "relaxed_in": "r²SCAN", "starting_structure": "a measured one from the Crystallography Open Database"}, "ground_state": {"method": "r²SCAN", "program": "dft", "energy_above_hull_meV_per_atom": 137, "magnetic_order": "none"}, "notes_on_the_results": {"notes": ["The Born charges, as means over directions and each element's atoms, are 2.58 for Ca, 0.35 for H, 1.08 for C and −1.38 for O. A line's dipole needn't follow from the mean Born charges, since their principal values run from −0.04 to 1.46 for H, from −0.33 to 2.89 for C and from −2.42 to −0.70 for O."]}, "run_times": {"this_property": ["r²SCAN DFPT Γ-point phonons, permittivity and Born charges with their ground state (30 atoms, 36 k-points, further k-points of its own for the field's response): 97 s on 16 vCPUs (Intel Xeon)."]}}